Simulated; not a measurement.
{"material": "GaN with Zn on 16.7% of the cation sites and Ti on 16.7% of the cation sites, as a (0001) film at -2% biaxial strain", "series": ["GaN with 8 X on cation sites and 8 Ti on cation sites, in a cell of 48 formula units, as a film at -2% strain: the element X changes", "GaN with n Zn on cation sites and n Ti on cation sites, in a cell of 48 formula units, as a film at -2% strain: the number n changes", "GaN with 8 Zn on cation sites and 8 Ti on cation sites, in a cell of 48 formula units, as a film: the strain changes", "GaN with 8 Zn on cation sites and 8 X on cation sites, in a cell of 48 formula units, as a film at -2% strain: the element X changes"], "method": "Plane-wave PAW DFT in our DFT code, with static nuclei, in a neutral periodic cell of 48 formula units, Ga32Zn8Ti8N48. Structures were searched with the learned potential PET-MAD, which also proposed the steps, and relaxed on r²SCAN+rVV10's forces at the k-point (¼, ¼, ¼). Values in r²SCAN, PBEsol and LDA are each relaxed again in that functional, on its own lattice, and HSE06's are single points on the r²SCAN+rVV10 structures. Energies, gaps and charges are taken on four k-points that include Γ, after a search for lower electronic states, which also tries spin in the main method, and in the others if the gap is narrow. A gap is between the last filled and the first empty level there, a defect's included. The smooth cutoff is centred at 570 eV, or 510 eV in HSE06. The film is a bulk cell with no surfaces, whose plane is held at this strain from the same composition's stress-free wurtzite phase (positive is tensile). Its height is free. The cations are in one fixed quasi-random arrangement. Coordinations are Hoppe's effective ones, with their weighted bond lengths. The dopants' and vacancies' sites aren't searched again in the reversed state, so it can differ in energy. Uniform reversal is a climbing elastic band on which the columns of atoms along c are held in step. The atoms are otherwise free. A barrier is its top over the starting state. That top wasn't tested for a second unstable direction, so a lower way may lie beside it. The polarisation is half the charge that a reversal moves along c, by Berry phases. Those phases, and the images' and the reversed state's energies, are at (¼, ¼, ¼). The steepest slope is the field along c at which the band's own path would run downhill throughout. Nothing is relaxed in a field, so it only estimates the intrinsic coercive field. Real films switch by nuclei and moving walls, at lower fields. The free path holds no atoms, and its barrier depends on the cell's size. It was searched with PET-MAD, on which its way between the saddles rests. The other methods have only the saddle that is highest in the main one.", "known_errors": ["The checks against measurements give mean differences, for r²SCAN+rVV10 unless another method is named. Our marks were set beforehand. A value's is in brackets, and changes between compositions or stresses have to be within 50% of their size, with 80% going the right way.", "The polarisation, against the remanent one of AlScN, AlBN, AlYN, AlGdN, GaScN and ZnMgO films: 7% off on 15 values (mark 10%); the changes are 37% off; 6 of 6 go the right way. This met our marks.", "The steepest slope of a uniform reversal's energy against its polarisation, in stress-free cells, against alloy films' coercive fields: 4.0 times as large on 9 values (mark 50%). This missed our marks. In clamped AlScN it's 6 times. Films switch by nuclei and moving walls.", "That slope's relative changes, against those of coercive fields: the changes are 39% off; 12 of 14 go the right way. This met our marks.", "Barriers have no measured values. Other dopants weren't checked, nor the effects of vacancies.", "VASP's r²SCAN+rVV10 differs by 1% on 6 barriers (of 228 meV per formula unit on average).", "In undoped crystals, on 24 barriers (of 409 meV per formula unit on average), the differences from the RPA are 3% for r²SCAN+rVV10, 4% for r²SCAN, 8% for PBEsol, 4% for LDA and 2% for HSE06.", "The free path is searched twice, the second time harder, and the lower sound one is kept. ", "Our DFT code warns that the Berry phases' mesh is coarse, but 2×2×4 k-points changed 7 polarisations by 0.2% at most.", "Another quasi-random arrangement of the dopants changed 12 uniform barriers by 4% on average, and 19 meV per formula unit at most."], "starting_state": {"r²SCAN+rVV10": {"a_A": 3.145, "c_A": 5.255, "c_over_a": 1.671, "mean_u": 0.3721, "least_and_most_buckling_of_a_column_A": [0.61, 0.72], "volume_per_cation_site_A3": 22.51, "by_element": {"Ga": {"coordination": 3.9, "bond_A": 1.928, "bader_charge_e": 1.67}, "Zn": {"coordination": 3.9, "bond_A": 2.001, "bader_charge_e": 1.12}, "Ti": {"coordination": 3.9, "bond_A": 1.911, "bader_charge_e": 2.03}, "N": {"coordination": 3.9, "bond_A": 1.935, "bader_charge_e": -1.64}}, "mean_stress_in_the_plane_GPa": -7.9}, "gap_eV": {"r²SCAN+rVV10": 1.44, "HSE06": 2.33}}, "uniform_reversal": {"by the layered hexagonal structure": {"motion": "Each buckled layer flattens, and buckles the other way.", "barrier_meV_per_formula_unit": {"r²SCAN+rVV10": 519.3, "r²SCAN": 507.6, "PBEsol": 489.3, "LDA": 515.3, "HSE06": 519.4}, "polarisation_uC_per_cm2": {"r²SCAN+rVV10": 138.7, "r²SCAN": 137.8, "PBEsol": 138.6, "LDA": 141.6}, "steepest_slope_as_a_field_there_and_back_MV_per_cm": {"r²SCAN+rVV10": [41.2, 40.5], "r²SCAN": [40.7, 39.9], "PBEsol": [38.9, 38.4], "LDA": [41.3, 40.6]}, "reversed_state's_energy_meV_per_formula_unit": {"r²SCAN+rVV10": 0.1, "r²SCAN": 0.1, "PBEsol": -0.2, "LDA": -0.3}, "r²SCAN+rVV10": {"anions'_mean_travel_against_the_cations_A": 1.345, "effective_charge_of_an_anion_over_that_travel_e": -2.9, "images": {"charge_switched_uC_per_cm2": [0.0, 2.8, 14.6, 37.0, 65.8, 100.4, 138.4, 170.6, 202.0, 231.7, 257.3, 273.1, 277.3], "energy_meV_per_formula_unit": [0.0, 9.8, 57.7, 176.8, 335.8, 469.5, 519.6, 483.4, 376.5, 221.5, 80.3, 13.7, 0.1], "largest_force_left_eV_per_A": 0.05}}, "top": {"r²SCAN+rVV10": {"a_A": 3.145, "c_A": 5.196, "c_over_a": 1.652, "mean_u": 0.5008, "least_and_most_buckling_of_a_column_A": [-0.02, 0.0], "volume_per_cation_site_A3": 22.26, "by_element": {"Ga": {"coordination": 3.1, "bond_A": 1.828, "bader_charge_e": 1.68}, "Zn": {"coordination": 3.0, "bond_A": 1.882, "bader_charge_e": 1.11}, "Ti": {"coordination": 3.6, "bond_A": 1.881, "bader_charge_e": 2.04}, "N": {"coordination": 3.2, "bond_A": 1.847, "bader_charge_e": -1.64}}, "mean_stress_in_the_plane_GPa": -26.8}, "gap_eV": {"r²SCAN+rVV10": 1.55, "HSE06": 2.41}}}}, "lowest_free_path_found": {"search": "PET-MAD relaxed 10 paths, towards 1 reversed state. The one that was kept, by its r²SCAN+rVV10 top, began as the route by the layered hexagonal structure, taken as a moving front. It has 21 high summits in PET-MAD, of which r²SCAN+rVV10 refined 1.", "barrier_meV_per_formula_unit": {"r²SCAN+rVV10": 108.8, "r²SCAN": 102.1, "PBEsol": 101.1, "LDA": 108.4, "HSE06": 98.4}, "r²SCAN+rVV10": {"barrier_eV_per_cell": 5.22, "barrier_over_the_lowest_uniform_one": 0.21, "columns_at_the_top": {"under a fifth of the way": 9, "on their way": 2, "over four fifths of the way": 13}}, "top": {"r²SCAN+rVV10": {"a_A": 3.145, "c_A": 5.366, "c_over_a": 1.706, "mean_u": 0.5247, "least_and_most_buckling_of_a_column_A": [-0.77, 0.79], "volume_per_cation_site_A3": 22.98, "by_element": {"Ga": {"coordination": 3.9, "bond_A": 1.92, "bader_charge_e": 1.67}, "Zn": {"coordination": 3.8, "bond_A": 1.984, "bader_charge_e": 1.11}, "Ti": {"coordination": 4.0, "bond_A": 1.913, "bader_charge_e": 2.04}, "N": {"coordination": 3.9, "bond_A": 1.929, "bader_charge_e": -1.64}}, "mean_stress_in_the_plane_GPa": -9.3}, "gap_eV": {"r²SCAN+rVV10": 1.39, "HSE06": 2.34}}}, "changes": {"from": "GaN with Zn on 16.7% of the cation sites and Ti on 16.7% of the cation sites, as a (0001) film at 0% biaxial strain", "the barrier to uniform reversal by the layered hexagonal structure, in meV per formula unit": {"r²SCAN+rVV10": 110.1, "r²SCAN": 99.7, "PBEsol": 104.0, "LDA": 112.8, "HSE06": 100.8, "methods_agree_on_the_sign": "yes"}, "the barrier on the lowest free path found, in meV per formula unit": {"r²SCAN+rVV10": 9.7, "r²SCAN": 8.5, "PBEsol": 9.1, "LDA": 10.1, "HSE06": 7.6, "methods_agree_on_the_sign": "yes"}, "the polarisation that reverses by the layered hexagonal structure, in μC/cm²": {"r²SCAN+rVV10": 8.6, "r²SCAN": 8.2, "PBEsol": 8.6, "LDA": 9.0, "methods_agree_on_the_sign": "yes"}}, "r²SCAN+rVV10_structure_at_the_top_by_the_layered_hexagonal_structure": {"cell_A": [[9.436, 0.0, 0.0], [0.0, 10.895, 0.0], [0.0, 0.0, 10.391]], "fractional_positions": {"Ga": "0.0032 0.0036 0.9731; 0.1757 0.2489 0.9995; 0.0001 0.1625 0.2125; 0.9939 0.9987 0.4641; 0.1643 0.2488 0.4403; 0.0040 0.1686 0.7201; 0.1636 0.4132 0.7136; 0.9977 0.6754 0.2039; 0.1686 0.9173 0.2154; 0.9982 0.5019 0.4575; 0.9940 0.6632 0.7335; 0.1642 0.9239 0.7277; 0.3384 0.1626 0.2437; 0.4950 0.4094 0.2320; 0.4972 0.2469 0.5028; 0.3355 0.5024 0.9622; 0.5039 0.7441 0.9700; 0.4965 0.9244 0.1804; 0.5091 0.7553 0.4842; 0.5040 0.9194 0.7558; 0.8343 0.2470 0.9601; 0.6595 0.1664 0.2238; 0.6638 0.9965 0.4575; 0.8336 0.2489 0.4652; 0.6700 0.1602 0.7012; 0.8361 0.4152 0.7187; 0.6636 0.4960 0.9563; 0.8281 0.9196 0.1817; 0.6717 0.5003 0.4781; 0.8315 0.7545 0.4697; 0.6747 0.6703 0.7283; 0.8295 0.9196 0.7549", "Zn": "0.1672 0.4205 0.2194; 0.3311 0.0048 0.9515; 0.3333 0.9962 0.4862; 0.3241 0.1599 0.6857; 0.4967 0.4221 0.7011; 0.3469 0.6624 0.7169; 0.6625 0.0100 0.9746; 0.8285 0.7496 0.9647", "Ti": "0.0041 0.5002 0.9799; 0.1788 0.7484 0.9282; 0.1683 0.7502 0.5159; 0.4921 0.2499 0.9113; 0.3336 0.6708 0.2381; 0.3333 0.4996 0.4722; 0.8311 0.4137 0.2083; 0.6667 0.6665 0.2148", "N": "0.0003 0.9954 0.2014; 0.1683 0.2485 0.2164; 0.9986 0.1642 0.4479; 0.1594 0.4153 0.4702; 0.9961 0.0035 0.7367; 0.1651 0.2510 0.7239; 0.0028 0.1717 0.9856; 0.1714 0.4165 0.9634; 0.9981 0.5083 0.1825; 0.1645 0.7508 0.2238; 0.0006 0.6664 0.4794; 0.1562 0.9101 0.4856; 0.9984 0.4972 0.7551; 0.1670 0.7481 0.7212; 0.0083 0.6708 0.9579; 0.1633 0.9084 0.9579; 0.3306 0.9984 0.2190; 0.4979 0.2486 0.2061; 0.3336 0.1697 0.4521; 0.5052 0.4145 0.4663; 0.3366 0.9918 0.7191; 0.5007 0.2477 0.7109; 0.3423 0.1719 0.9790; 0.4963 0.4156 0.9670; 0.3361 0.5025 0.2607; 0.5018 0.7545 0.2076; 0.3370 0.6746 0.4481; 0.5005 0.9138 0.4601; 0.3218 0.5009 0.6732; 0.5093 0.7490 0.7486; 0.3327 0.6641 0.0064; 0.4996 0.9111 0.9764; 0.6648 0.0003 0.2265; 0.8305 0.2463 0.2197; 0.6665 0.1665 0.4788; 0.8351 0.4171 0.4336; 0.6669 0.9944 0.7061; 0.8355 0.2513 0.7065; 0.6630 0.1779 0.9467; 0.8303 0.4141 0.9949; 0.6624 0.4942 0.2206; 0.8328 0.7552 0.2295; 0.6671 0.6640 0.4399; 0.8319 0.9179 0.4648; 0.6740 0.5039 0.7150; 0.8368 0.7551 0.7065; 0.6675 0.6570 0.0042; 0.8343 0.9202 0.9719"}}, "run_times": ["one route's r²SCAN+rVV10 relaxations and elastic bands in our DFT code, with starts and steps from PET-MAD (96 atoms): 1,360 s on 8 vCPUs (AMD EPYC 9755).", "a search for paths with PET-MAD, and its r²SCAN+rVV10 saddles in our DFT code, 2 runs (96 atoms): 2,792 to 7,024 s each on 16 vCPUs (AMD EPYC 9755).", "r²SCAN+rVV10 single points in our DFT code, with a search for lower electronic states and Bader charges (96 atoms): 919 s on 8 vCPUs (AMD EPYC 9755).", "the phases, bands and saddle relaxed again in r²SCAN, in our DFT code, with steps from PET-MAD (96 atoms): 736 s on 8 vCPUs (AMD EPYC 9755).", "r²SCAN single points in our DFT code, with a search for lower electronic states (96 atoms): 421 s on 8 vCPUs (AMD EPYC 9755).", "the phases, bands and saddle relaxed again in PBEsol, in our DFT code, with steps from PET-MAD (96 atoms): 579 s on 8 vCPUs (AMD EPYC 9755).", "PBEsol single points in our DFT code, with a search for lower electronic states (96 atoms): 75 s on 8 vCPUs (AMD EPYC 9755).", "the phases, bands and saddle relaxed again in LDA, in our DFT code, with steps from PET-MAD (96 atoms): 580 s on 8 vCPUs (AMD EPYC 9755).", "LDA single points in our DFT code, with a search for lower electronic states (96 atoms): 84 s on 8 vCPUs (AMD EPYC 9755).", "HSE06 single points in our DFT code, with a search for lower electronic states (96 atoms): 34 s on one H100.", "r²SCAN+rVV10 single points in our DFT code, with a search for lower electronic states and Berry phases (96 atoms): 590 s on 8 vCPUs (AMD EPYC 9755).", "r²SCAN single points in our DFT code, with a search for lower electronic states and Berry phases (96 atoms): 701 s on 8 vCPUs (AMD EPYC 9755).", "PBEsol single points in our DFT code, with a search for lower electronic states and Berry phases (96 atoms): 212 s on 8 vCPUs (AMD EPYC 9755).", "LDA single points in our DFT code, with a search for lower electronic states and Berry phases (96 atoms): 128 s on 8 vCPUs (AMD EPYC 9755)."]}